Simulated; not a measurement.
{"formula": "Sr2GeS4", "space_group": "Ama2", "property": "Bader charges", "method": {"name": "r²SCAN+rVV10, with Bader's analysis of the density", "program": "our DFT code", "known_error": "In our tests on over 100 crystals, our DFT code's and VASP's mean charges of an element differed by 0.01 e in the median, and by about 0.3 e at most, in perchlorates, where our DFT code's match a calculation with all the electrons."}, "notes": ["A Bader charge is not an oxidation state: in a salt it's usually smaller, and in an alloy it also counts how the atoms share the space.", "Our own script averages the atoms' charges, and gives any maximum of the density on a bond between two like atoms of a non-metal or metalloid to those atoms.", "The remaining notes are on the crystal's structure and ground state.", "The gap in r²SCAN+rVV10 is typically 20 to 30% too narrow, by our tests."], "structure": {"cell": {"a": 9.811, "b": 10.161, "c": 7.133}, "sites": [["Sr", "4a", 0, 0, 0], ["Sr", "4b", 0.25, 0.188, 0.4507], ["Ge", "4b", 0.25, 0.2759, 0.9655], ["S", "4b", 0.25, 0.0816, 0.8195], ["S", "4b", 0.25, 0.4284, 0.7412], ["S", "8c", 0.0642, 0.2823, 0.1432]], "relaxed_in": "r²SCAN+rVV10", "starting_structure": "a calculated one from the Open Quantum Materials Database"}, "values": {"mean_charges_e": {"Sr": 1.56, "Ge": 1.41, "S": -1.13}, "mean_basin_volumes_Å3": {"Sr": 19.3, "Ge": 12.5, "S": 31.7}}, "ground_state": {"method": "r²SCAN+rVV10", "program": "our DFT code", "energy_above_hull_meV_per_atom": 0, "magnetic_order": "none"}, "run_times": {"this_property": ["Our DFT code, r²SCAN+rVV10 single point with Bader charges (14 atoms, 108 k-points): 26 s on 4 vCPUs (AMD EPYC)."]}}